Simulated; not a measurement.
{"formula": "SmCrO3", "space_group": "Pnma", "property": "Bader charges", "method": {"name": "r²SCAN+U (U = 1 eV on Cr), with Bader's analysis of the density", "program": "our DFT code", "known_error": "In our tests on ten compounds of lanthanides with 4f in the core, our DFT code's charge on the lanthanide was 0.03 to 0.08 e higher than VASP's, and no other element's differed by more."}, "notes": ["A Bader charge is not an oxidation state: in a salt it's usually smaller, and in an alloy it also counts how the atoms share the space.", "Our own script averages the atoms' charges, and gives any maximum of the density on a bond between two like atoms of a non-metal or metalloid to those atoms.", "The remaining notes are on the crystal's structure and ground state.", "Sm is calculated as trivalent, with its 4f electrons held in the core, so their moment and levels are left out. Its PAW file is pslibrary's, regenerated with an added f projector that was set by agreement with VASP.", "Sm's empty 4f level may really lie below the conduction band, and narrow the gap.", "In our tests on oxides, the gap in r²SCAN with a U missed measured ones by 0.5 eV on average, and was about as often too wide as too narrow.", "r²SCAN+U can choose the wrong magnetic order, or give one to a crystal that really has none."], "caution": "The crystal's structure or ground state is in some doubt; see the notes after the results.", "values": {"mean_charges_e": {"Sm": 2.19, "Cr": 1.85, "O": -1.35}, "mean_basin_volumes_Å3": {"Sm": 14.5, "Cr": 7.4, "O": 11.6}}, "structure": {"cell": {"a": 5.534, "b": 7.648, "c": 5.35}, "sites": [["Sm", "4c", 0.0565, 0.25, 0.4862], ["Cr", "4a", 0, 0, 0], ["O", "4c", 0.475, 0.25, 0.5904], ["O", "8d", 0.205, 0.5475, 0.7027]], "relaxed_in": "r²SCAN+U (U = 1 eV on Cr)", "starting_structure": "a calculated one from the Materials Project"}, "ground_state": {"method": "r²SCAN+U", "program": "our DFT code", "energy_above_hull_meV_per_atom": 0, "magnetic_order_without_4f_moments": "antiferromagnetic"}, "notes_on_the_results": {"notes": ["The remaining notes are on the crystal's structure and ground state.", "Learned potentials relaxed some other structures of this formula and put them higher, and DFT didn't calculate them, so one may still be lower."]}, "run_times": {"this_property": ["Our DFT code, r²SCAN+U single point with Bader charges (20 atoms, 200 k-points, spin-polarised): 37 s on 16 vCPUs (AMD EPYC)."]}}